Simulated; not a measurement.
{"formula": "CaFeSi2O6", "space_group": "C2/c", "property": "shifts of the vibrations at Γ with pressure", "method": {"name": "harmonic modes at Γ, from force constants by displacements in r²SCAN+U, in cells with 2% less and more volume, with the shape and atoms relaxed, in the same magnetic order", "program": "The DFT code, with our own scripts for the modes and their slopes", "known_error": "We haven't tested a magnet's slopes against measurement, but in 14 insulators without moments, half of 62 measured slopes, all under 10 cm⁻¹ per GPa, were met within 0.4."}, "notes": ["A Grüneisen parameter is −d ln ν/d ln V, and a slope is that times the frequency over the bulk modulus, both at zero pressure and 0 K.", "In our tests, two codes' Grüneisen parameters differed by up to 0.15 for lines above 170 cm⁻¹, and mostly by up to 0.4 for those from 90 to 150, and none under 90 was compared. For a line near 90 cm⁻¹ that pressure softens fast, they were −5.9 and −4.4.", "Polar modes are taken at their transverse frequencies.", "The cell's angles change too, so the axes' changes needn't add up to the volume's.", "Wavevectors q are in the reciprocal axes of the conventional cell.", "The remaining notes are on the crystal's structure and ground state.", "In our tests on oxides, the gap in r²SCAN with a U missed measured ones by 0.5 eV on average, and was about as often too wide as too narrow.", "r²SCAN+U can choose the wrong magnetic order, or give one to a crystal that really has none."], "caution": "Some of these results are doubtful; see the notes after them.", "values": {"highest_mode_slope_cm-1_per_GPa": 5.6, "highest_mode_gruneisen_parameter": 0.6, "least_gruneisen_parameter_of_modes_from_50_cm-1": null, "modes": [{"frequency_cm-1": 106, "symmetry": "Bg", "allowed_in": "Raman", "gruneisen_parameter": 1.4, "slope_cm-1_per_GPa": 1.3, "kinetic_energy_and_motion": "Ca 57%, O 15%, Si 15%"}, {"frequency_cm-1": 120, "symmetry": "Bu", "allowed_in": "infrared", "gruneisen_parameter": -1.3, "slope_cm-1_per_GPa": -1.4, "kinetic_energy_and_motion": "Ca 46%, O 38%"}, {"frequency_cm-1": 123, "symmetry": "Ag", "allowed_in": "Raman", "gruneisen_parameter": 3.0, "slope_cm-1_per_GPa": 3.3, "kinetic_energy_and_motion": "O 72%, Si 28%"}, {"frequency_cm-1": 143, "symmetry": "Bg", "allowed_in": "Raman", "gruneisen_parameter": 1.3, "slope_cm-1_per_GPa": 1.7, "kinetic_energy_and_motion": "O 70%, Si 17%"}, {"frequency_cm-1": 144, "symmetry": "Bu", "allowed_in": "infrared", "gruneisen_parameter": 4.3, "slope_cm-1_per_GPa": 5.6, "kinetic_energy_and_motion": "O 58%, Fe 17%"}, {"frequency_cm-1": 155, "symmetry": "Bg", "allowed_in": "Raman", "gruneisen_parameter": 1.6, "slope_cm-1_per_GPa": 2.2, "kinetic_energy_and_motion": "Fe 53%, Ca 24%, O 17%"}, {"frequency_cm-1": 165, "symmetry": "Ag", "allowed_in": "Raman", "gruneisen_parameter": 1.1, "slope_cm-1_per_GPa": 1.7, "kinetic_energy_and_motion": "Ca 60%, O 25%"}, {"frequency_cm-1": 178, "symmetry": "Ag", "allowed_in": "Raman", "gruneisen_parameter": 0.4, "slope_cm-1_per_GPa": 0.6, "kinetic_energy_and_motion": "Fe 70%, O 17%"}, {"frequency_cm-1": 181, "symmetry": "Bu", "allowed_in": "infrared", "gruneisen_parameter": null, "slope_cm-1_per_GPa": null, "kinetic_energy_and_motion": "Fe 40%, Ca 28%, O 28%"}, {"frequency_cm-1": 185, "symmetry": "Au", "allowed_in": "infrared", "gruneisen_parameter": 0.18, "slope_cm-1_per_GPa": 0.3, "kinetic_energy_and_motion": "O 52%, Fe 36%"}, {"frequency_cm-1": 187, "symmetry": "Bg", "allowed_in": "Raman", "gruneisen_parameter": 1.47, "slope_cm-1_per_GPa": 2.5, "kinetic_energy_and_motion": "Ca 48%, Fe 31%"}, {"frequency_cm-1": 212, "symmetry": "Au", "allowed_in": "infrared", "gruneisen_parameter": 2.05, "slope_cm-1_per_GPa": 3.9, "kinetic_energy_and_motion": "Ca 75%"}, {"frequency_cm-1": 221, "symmetry": "Bu", "allowed_in": "infrared", "gruneisen_parameter": 1.48, "slope_cm-1_per_GPa": 2.9, "kinetic_energy_and_motion": "Fe 52%, O 29%, Ca 16%"}, {"frequency_cm-1": 227, "symmetry": "Bg", "allowed_in": "Raman", "gruneisen_parameter": 0.83, "slope_cm-1_per_GPa": 1.7, "kinetic_energy_and_motion": "Fe 58%, O 21%"}, {"frequency_cm-1": 235, "symmetry": "Ag", "allowed_in": "Raman", "gruneisen_parameter": 1.31, "slope_cm-1_per_GPa": 2.8, "kinetic_energy_and_motion": "O 67%, Si 27%"}, {"frequency_cm-1": 251, "symmetry": "Bu", "allowed_in": "infrared", "gruneisen_parameter": 1.23, "slope_cm-1_per_GPa": 2.8, "kinetic_energy_and_motion": "O 75%, Ca 20%"}, {"frequency_cm-1": 272, "symmetry": "Bg", "allowed_in": "Raman", "gruneisen_parameter": 1.56, "slope_cm-1_per_GPa": 3.8, "kinetic_energy_and_motion": "O 72%"}, {"frequency_cm-1": 273, "symmetry": "Ag", "allowed_in": "Raman", "gruneisen_parameter": 1.87, "slope_cm-1_per_GPa": 4.6, "kinetic_energy_and_motion": "O 49%, Ca 21%"}, {"frequency_cm-1": 286, "symmetry": "Au", "allowed_in": "infrared", "gruneisen_parameter": 2.23, "slope_cm-1_per_GPa": 5.7, "kinetic_energy_and_motion": "O 57%, Fe 35%"}, {"frequency_cm-1": 289, "symmetry": "Bg", "allowed_in": "Raman", "gruneisen_parameter": 1.63, "slope_cm-1_per_GPa": 4.2, "kinetic_energy_and_motion": "O 58%, Fe 26%"}, {"frequency_cm-1": 293, "symmetry": "Bu", "allowed_in": "infrared", "gruneisen_parameter": 0.97, "slope_cm-1_per_GPa": 2.5, "kinetic_energy_and_motion": "O 40%, Ca 37%"}, {"frequency_cm-1": 295, "symmetry": "Au", "allowed_in": "infrared", "gruneisen_parameter": 0.73, "slope_cm-1_per_GPa": 1.9, "kinetic_energy_and_motion": "O 86%"}, {"frequency_cm-1": 310, "symmetry": "Ag", "allowed_in": "Raman", "gruneisen_parameter": 1.24, "slope_cm-1_per_GPa": 3.4, "kinetic_energy_and_motion": "O 89%"}, {"frequency_cm-1": 324, "symmetry": "Bu", "allowed_in": "infrared", "gruneisen_parameter": 0.84, "slope_cm-1_per_GPa": 2.4, "kinetic_energy_and_motion": "O 80%"}, {"frequency_cm-1": 335, "symmetry": "Bg", "allowed_in": "Raman", "gruneisen_parameter": 1.13, "slope_cm-1_per_GPa": 3.4, "kinetic_energy_and_motion": "O 81%"}, {"frequency_cm-1": 338, "symmetry": "Ag", "allowed_in": "Raman", "gruneisen_parameter": 1.17, "slope_cm-1_per_GPa": 3.5, "kinetic_energy_and_motion": "O 88%"}, {"frequency_cm-1": 358, "symmetry": "Au", "allowed_in": "infrared", "gruneisen_parameter": 0.36, "slope_cm-1_per_GPa": 1.1, "kinetic_energy_and_motion": "O 99%"}, {"frequency_cm-1": 374, "symmetry": "Bg", "allowed_in": "Raman", "gruneisen_parameter": 0.55, "slope_cm-1_per_GPa": 1.9, "kinetic_energy_and_motion": "O 75%, Si 15%"}, {"frequency_cm-1": 376, "symmetry": "Bu", "allowed_in": "infrared", "gruneisen_parameter": 0.6, "slope_cm-1_per_GPa": 2.0, "kinetic_energy_and_motion": "O 80%"}, {"frequency_cm-1": 377, "symmetry": "Ag", "allowed_in": "Raman", "gruneisen_parameter": 0.98, "slope_cm-1_per_GPa": 3.3, "kinetic_energy_and_motion": "O 79%, Si 16%"}, {"frequency_cm-1": 404, "symmetry": "Au", "allowed_in": "infrared", "gruneisen_parameter": 0.7, "slope_cm-1_per_GPa": 2.5, "kinetic_energy_and_motion": "O 68%, Si 26%"}, {"frequency_cm-1": 431, "symmetry": "Bg", "allowed_in": "Raman", "gruneisen_parameter": 0.48, "slope_cm-1_per_GPa": 1.9, "kinetic_energy_and_motion": "O 65%, Si 30%"}, {"frequency_cm-1": 440, "symmetry": "Bu", "allowed_in": "infrared", "gruneisen_parameter": 0.3, "slope_cm-1_per_GPa": 1.2, "kinetic_energy_and_motion": "O 70%, Si 29%"}, {"frequency_cm-1": 459, "symmetry": "Au", "allowed_in": "infrared", "gruneisen_parameter": 0.46, "slope_cm-1_per_GPa": 1.9, "kinetic_energy_and_motion": "O 71%, Si 27%"}, {"frequency_cm-1": 471, "symmetry": "Bu", "allowed_in": "infrared", "gruneisen_parameter": 0.1, "slope_cm-1_per_GPa": 0.4, "kinetic_energy_and_motion": "O 61%, Si 34%"}, {"frequency_cm-1": 485, "symmetry": "Au", "allowed_in": "infrared", "gruneisen_parameter": 0.32, "slope_cm-1_per_GPa": 1.4, "kinetic_energy_and_motion": "O 91%"}, {"frequency_cm-1": 489, "symmetry": "Bg", "allowed_in": "Raman", "gruneisen_parameter": 0.6, "slope_cm-1_per_GPa": 2.6, "kinetic_energy_and_motion": "O 98%"}, {"frequency_cm-1": 491, "symmetry": "Ag", "allowed_in": "Raman", "gruneisen_parameter": 0.45, "slope_cm-1_per_GPa": 2.0, "kinetic_energy_and_motion": "O 74%, Si 25%"}, {"frequency_cm-1": 501, "symmetry": "Au", "allowed_in": "infrared", "gruneisen_parameter": 0.92, "slope_cm-1_per_GPa": 4.1, "kinetic_energy_and_motion": "O 83%, Si 16%"}, {"frequency_cm-1": 521, "symmetry": "Ag", "allowed_in": "Raman", "gruneisen_parameter": 0.35, "slope_cm-1_per_GPa": 1.6, "kinetic_energy_and_motion": "O 67%, Si 31%"}, {"frequency_cm-1": 544, "symmetry": "Bg", "allowed_in": "Raman", "gruneisen_parameter": 0.57, "slope_cm-1_per_GPa": 2.8, "kinetic_energy_and_motion": "O 71%, Si 24%"}, {"frequency_cm-1": 616, "symmetry": "Bu", "allowed_in": "infrared", "gruneisen_parameter": 0.55, "slope_cm-1_per_GPa": 3.0, "kinetic_energy_and_motion": "O 62%, Si 36%"}, {"frequency_cm-1": 654, "symmetry": "Ag", "allowed_in": "Raman", "gruneisen_parameter": 0.58, "slope_cm-1_per_GPa": 3.4, "kinetic_energy_and_motion": "O 69%, Si 29%"}, {"frequency_cm-1": 673, "symmetry": "Au", "allowed_in": "infrared", "gruneisen_parameter": 0.2, "slope_cm-1_per_GPa": 1.2, "kinetic_energy_and_motion": "Si 85%; stretches Si–O"}, {"frequency_cm-1": 705, "symmetry": "Bg", "allowed_in": "Raman", "gruneisen_parameter": 0.39, "slope_cm-1_per_GPa": 2.4, "kinetic_energy_and_motion": "Si 80%, O 19%; stretches Si–O"}, {"frequency_cm-1": 862, "symmetry": "Bu", "allowed_in": "infrared", "gruneisen_parameter": 0.29, "slope_cm-1_per_GPa": 2.2, "kinetic_energy_and_motion": "O 80%, Si 20%; stretches Si–O"}, {"frequency_cm-1": 864, "symmetry": "Ag", "allowed_in": "Raman", "gruneisen_parameter": 0.28, "slope_cm-1_per_GPa": 2.2, "kinetic_energy_and_motion": "O 80%, Si 20%; stretches Si–O"}, {"frequency_cm-1": 886, "symmetry": "Bg", "allowed_in": "Raman", "gruneisen_parameter": 0.78, "slope_cm-1_per_GPa": 6.2, "kinetic_energy_and_motion": "O 78%, Si 22%; stretches Si–O"}, {"frequency_cm-1": 907, "symmetry": "Au", "allowed_in": "infrared", "gruneisen_parameter": 0.77, "slope_cm-1_per_GPa": 6.2, "kinetic_energy_and_motion": "O 81%, Si 19%; stretches Si–O"}, {"frequency_cm-1": 942, "symmetry": "Bu", "allowed_in": "infrared", "gruneisen_parameter": 0.57, "slope_cm-1_per_GPa": 4.8, "kinetic_energy_and_motion": "O 67%, Si 33%; stretches Si–O"}, {"frequency_cm-1": 960, "symmetry": "Au", "allowed_in": "infrared", "gruneisen_parameter": 0.28, "slope_cm-1_per_GPa": 2.4, "kinetic_energy_and_motion": "O 88%; stretches Si–O"}, {"frequency_cm-1": 964, "symmetry": "Bg", "allowed_in": "Raman", "gruneisen_parameter": 0.27, "slope_cm-1_per_GPa": 2.3, "kinetic_energy_and_motion": "O 87%; stretches Si–O"}, {"frequency_cm-1": 1009, "symmetry": "Ag", "allowed_in": "Raman", "gruneisen_parameter": 0.61, "slope_cm-1_per_GPa": 5.5, "kinetic_energy_and_motion": "O 70%, Si 30%; stretches Si–O"}, {"frequency_cm-1": 1020, "symmetry": "Bg", "allowed_in": "Raman", "gruneisen_parameter": 0.66, "slope_cm-1_per_GPa": 6.0, "kinetic_energy_and_motion": "O 56%, Si 44%; stretches Si–O"}, {"frequency_cm-1": 1026, "symmetry": "Ag", "allowed_in": "Raman", "gruneisen_parameter": 0.63, "slope_cm-1_per_GPa": 5.8, "kinetic_energy_and_motion": "O 55%, Si 45%; stretches Si–O"}, {"frequency_cm-1": 1033, "symmetry": "Bu", "allowed_in": "infrared", "gruneisen_parameter": 0.62, "slope_cm-1_per_GPa": 5.7, "kinetic_energy_and_motion": "O 54%, Si 45%; stretches Si–O"}, {"frequency_cm-1": 1054, "symmetry": "Au", "allowed_in": "infrared", "gruneisen_parameter": 0.6, "slope_cm-1_per_GPa": 5.6, "kinetic_energy_and_motion": "O 57%, Si 43%; stretches Si–O"}], "bulk_modulus_GPa": 112, "percent_change_of_axes_for_1_percent_of_volume": {"a": 0.31, "b": 0.41, "c": 0.38}}, "measured": ["Measured: bulk modulus 120.4 GPa (Brillouin scattering).", "Measured: bulk modulus 120 GPa (hedenbergite).", "Measured: bulk modulus 117 GPa (monoclinic clinopyroxene, single crystal, 300 K, single-crystal XRD in diamond anvil cell)."], "structure": {"cell": {"a": 9.848, "b": 9.034, "c": 5.256, "beta": 104.67}, "sites": [["Ca", "4e", 0, 0.1999, 0.25], ["Fe", "4e", 0, 0.5912, 0.25], ["Si", "8f", 0.2117, 0.0926, 0.7658], ["O", "8f", 0.1199, 0.4085, 0.1546], ["O", "8f", 0.1359, 0.2461, 0.6751], ["O", "8f", 0.1499, 0.0197, 0.006]], "relaxed_in": "r²SCAN+U (U = 2.5 eV on Fe)", "starting_structure": "a measured one from the Crystallography Open Database"}, "ground_state": {"method": "r²SCAN+U", "program": "dft", "energy_above_hull_meV_per_atom": 0, "magnetic_order": "antiferromagnetic"}, "notes_on_the_results": {"notes": ["Those differ slightly, which adds to the error of any difference between the runs, and can by itself fail a check.", "The line at 181 cm⁻¹ moves too unevenly on the two sides to have a single slope. Squeezing and stretching give Grüneisen parameters of −1.34 and 0.10. Any other figure for such a line is the mean of the two sides', and counts as no value.", "Its harmonic spectrum, by frozen waves, has a mode of 191i cm⁻¹ at the zone-boundary point q = (1, 0, 0), so the crystal may distort at 0 K, and all of this is for the undistorted structure."]}, "run_times": {"this_property": ["r²SCAN+U relaxation in a fixed cell, 7 runs (40 atoms, 84 k-points, spin-polarised): from 41 s (2 steps) to 87 s (6 steps) on 16 vCPUs (AMD EPYC), summing to 7.8 min.", "r²SCAN+U finite-difference Γ-point phonons with their ground state, 2 runs (40 atoms, 24 k-points, spin-polarised): 14 to 34 min each on 16 vCPUs (AMD EPYC).", "r²SCAN+U finite-difference Γ-point phonons with their ground state (40 atoms, 24 k-points, spin-polarised): 3.3 h on 16 vCPUs (Intel Xeon).", "Together these used 67 vCPU-hours."]}}